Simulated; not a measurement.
{"formula": "TiCoSb", "space_group": "F-43m", "property": "sound speeds, the Debye temperature, and rough estimates of the thermal conductivity", "method": {"name": "Christoffel's equation for sound, starting from the crystal as relaxed in PBE", "program": "dft", "run_in": "PBE", "by_quantity": ["Debye temperature, longitudinal speed of sound, transverse speed of sound: PBE, from the elastic constants"], "in_general": "The elastic constants, from strained cells in the ground state's own method, give the speeds and the Debye temperature. Cahill's model gives the conductivity of a glass, and Slack's formula a rough one for the crystal, with no scattering calculated and the anharmonicity guessed from Poisson's ratio. In our test on 51 measured crystals, with r²SCAN's elastic constants, Slack's was typically off by a factor of 2.6, either way. The ground state's own program gives the stresses. Our own scripts fit the elastic constants to them, and apply the published formulas."}, "values": {"longitudinal_sound_speed_of_a_polycrystal_in_km/s": 5.72, "shear_sound_speed_of_a_polycrystal_in_km/s": 3.2, "Debye_mean_of_the_sound_speeds_in_km/s": 3.55, "highest_sound_speed_in_any_direction_in_km/s": 5.92, "lowest_sound_speed_in_any_direction_in_km/s": 3.03, "acoustic_impedance_of_a_polycrystal_in_MRayl": 42.5, "Debye_temperature_from_the_elastic_constants_in_K": 411, "least_lattice_thermal_conductivity_at_300_K_by_Cahill's_model_in_W/(m_K)": 0.9, "lattice_thermal_conductivity_at_300_K_by_Slack's_formula_in_W/(m_K)": 26.4}, "structure": {"cell": {"a": 5.892}, "sites": [["Ti", "4a", 0, 0, 0], ["Co", "4c", 0.25, 0.25, 0.25], ["Sb", "4b", 0.5, 0.5, 0.5]], "relaxed_in": "PBE", "starting_structure": "a calculated one from the Materials Project"}, "notes_on_the_results": {"notes": ["Sound, from the elastic constants by the DFT code's PBE: in a polycrystal 5.72 km/s lengthwise and 3.20 in shear, from a bulk modulus of 142 GPa, a shear modulus of 75.8 GPa and a density of 7.42 g/cm³. Its acoustic impedance is 42.5 MRayl.", "The three waves' speeds in km/s are 5.92, 3.03 and 3.03 along a. Over all directions they range from 3.03 to 5.92.", "Debye temperature: 411 K, from a mean speed of 3.55 km/s, which is over the single crystal's directions and weights the slowest waves most.", "Cahill's model gives 0.90 W/(m K) at 300 K for the conductivity that its lattice would have as a glass, which is roughly the least that it could have.", "Slack's formula gives 26 W/(m K) at 300 K, for 3 atoms in the primitive cell and a Grüneisen parameter of 1.62, which is only guessed from Poisson's ratio, 0.27. No scattering of phonons was calculated."]}, "run_times": {"this_calculation": ["PBE relaxation in a fixed cell for the elastic constants, 2 runs (3 atoms, 7×7×7 k-mesh, 3 steps): 6 to 7 s each on 4 vCPUs (AMD EPYC)."]}}